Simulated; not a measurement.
{"formula": "Li3Fe2(PO4)3", "space_group": "R-3", "property": "lattice thermal conductivity", "of": {"temperature_K": 300}, "method": {"name": "the phonons' Boltzmann equation with three-phonon, four-phonon and isotope scattering but none by spins, and wave-like tunnelling between branches, on forces from r²SCAN+U", "program": "The DFT code, phono3py 4.13 and FourPhonon 1.3, with our own scripts for the force constants", "known_error": "In our test of r²SCAN near 300 K on 44 crystals that are bonded in three dimensions, it lay typically 13% above single crystals' measured values and 50% above polycrystals', and one in ten was off by a factor of 2. None of those was a metal or a magnet, or held hydrogen."}, "notes": ["The conductivity is a mean over directions, for the perfect lattice as it is at 0 K, whether or not that survives to this temperature.", "The force constants were fitted to the forces in 48 randomly displaced supercells, with Born charges found by perturbation theory with PBEsol+U, on the crystal as relaxed in that, with a U of 3.5 eV on Fe.", "The forces are those of the ferrimagnetic state that was calculated, at 0 K. Heat that the spins carry is left out, and so is their scattering of phonons. That scattering would lower the lattice's part, above all where the spins are disordered. In our test at 300 K, MnF₂, MnO and MnTe, and NiO and Fe₂O₃ with a U, came out at 0.7 to 1.4 times their measured conductivities, but Cr₂O₃ at 3.4 times.", "The strongest bonds set the cubic forces' share, which says little of a loosely held atom.", "The carriers' medians are weighted by the heat that each mode carries, and that of the free path needn't be the product of the other two. These medians follow whichever modes still carry the heat, so more scattering can raise them.", "Branches are counted from the lowest at each wavevector.", "The phonons' mesh has 225 wavevectors, and a listed mode's share of the heat is that of all its equivalent wavevectors together. The modes nearest Γ also stand for the longer waves that the mesh misses, so their shares, and those of the lowest frequencies, depend on the mesh.", "Tunnelling between branches is in the conductivity, and is left out of the shares of the heat and of the medians.", "An element's sites are numbered in the order in which the structure lists them.", "The heat capacity and the diffusivity too are the vibrations' alone.", "Wavevectors q are in the reciprocal axes of the conventional cell.", "The remaining notes are on the crystal's structure and ground state.", "A real form can lie above another if it is made at high pressure or temperature. DFT can also misrank two forms, as r²SCAN puts rutile above anatase, and hcp Co above bcc.", "In our tests on oxides, the gap in r²SCAN with a U missed measured ones by 0.5 eV on average, and was about as often too wide as too narrow.", "r²SCAN+U can choose the wrong magnetic order, or give one to a crystal that really has none."], "caution": "The crystal's structure or ground state is in some doubt; see the notes after the results.", "values": {"conductivity_W_per_m_K": 2.9, "conductivity_by_axis_W_per_m_K": {"a": 2.9, "b": 2.9, "c": 2.9}, "isotopically_pure_conductivity_W_per_m_K": 2.9, "conductivity_in_100_nm_grains_W_per_m_K": 2.3, "frequency_below_which_heat_is_carried_in_100_nm_grains_cm-1": {"50%": 69, "90%": 188}, "percent_of_heat_by_the_lowest_three_branches_in_100_nm_grains": 70, "lattice_thermal_diffusivity_mm2_per_s": 1.2, "isochoric_heat_capacity_MJ_per_m3_K": 2.43, "heat_carriers": {"median_free_path_nm": 31, "median_speed_km_per_s": 3.7, "median_lifetime_ps": 6.7, "percent_of_heat_capacity_that_carries_half_the_heat": 0.4}, "frequency_below_which_heat_is_carried_cm-1": {"50%": 66, "90%": 165}, "percent_of_heat_by_frequency_cm-1": {"0 to 50": 40, "50 to 75": 27, "75 to 100": 12, "100 to 125": 4, "125 to 150": 5, "150 to 175": 4, "175 to 200": 2, "200 to 225": 1, "225 to 250": 1, "over 250": 5}, "percent_of_heat_by_branch": {"1": 24, "2": 33, "3": 21, "4": 2, "5": 1, "6": 1, "7 to 120": 18}, "modes_that_carry_the_most_heat": [{"branch": 2, "at": "q = (1/5, 0, 0)", "equivalent_wavevectors": 6, "frequency_cm-1": 40, "speed_km_per_s": 4.3, "lifetime_ps": 18, "percent_of_heat": 7.8}, {"branch": 3, "at": "q = (1/5, 0, 0)", "equivalent_wavevectors": 6, "frequency_cm-1": 69, "speed_km_per_s": 6.8, "lifetime_ps": 6.8, "percent_of_heat": 7.3}, {"branch": 2, "at": "q = (0, 1/5, 1/3)", "equivalent_wavevectors": 6, "frequency_cm-1": 42, "speed_km_per_s": 3.9, "lifetime_ps": 17, "percent_of_heat": 4.7}, {"branch": 2, "at": "q = (1/5, 0, 1/3)", "equivalent_wavevectors": 6, "frequency_cm-1": 45, "speed_km_per_s": 4.3, "lifetime_ps": 13, "percent_of_heat": 4.3}, {"branch": 3, "at": "q = (0, 1/5, 1/3)", "equivalent_wavevectors": 6, "frequency_cm-1": 78, "speed_km_per_s": 6.6, "lifetime_ps": 4.6, "percent_of_heat": 3.8}, {"branch": 3, "at": "q = (0, 0, 1/3)", "equivalent_wavevectors": 2, "frequency_cm-1": 33, "speed_km_per_s": 6.4, "lifetime_ps": 24, "percent_of_heat": 3.5}, {"branch": 3, "at": "q = (1/5, 0, 1/3)", "equivalent_wavevectors": 6, "frequency_cm-1": 75, "speed_km_per_s": 6.1, "lifetime_ps": 5.1, "percent_of_heat": 3.5}, {"branch": 1, "at": "q = (0, 1/5, 1/3)", "equivalent_wavevectors": 6, "frequency_cm-1": 39, "speed_km_per_s": 3.6, "lifetime_ps": 14, "percent_of_heat": 3.5}], "heat_capacity_weighted_anharmonic_linewidth_percent_of_frequency": 3.0, "cubic_forces_at_classical_thermal_displacements_percent_of_harmonic": 14, "four_phonon_percent_of_heat_carrying_phonons_scattering": 14, "tunnelling_percent_of_conductivity": 24}, "structure": {"cell": {"a": 8.336, "c": 22.517}, "sites": [["Li", "18f", 0.0206, 0.3825, 0.2147], ["Fe", "6c", 0, 0, 0.151], ["Fe", "6c", 0, 0, 0.3537], ["P", "18f", -0.0004, 0.7086, 0.25], ["O", "18f", 0.0031, 0.1981, 0.6932], ["O", "18f", 0.0506, 0.8362, 0.5882], ["O", "18f", 0.0927, 0.8545, 0.1986], ["O", "18f", 0.0973, 0.8655, 0.8974]], "relaxed_in": "r²SCAN+U (U = 2.5 eV on Fe)", "starting_structure": "a measured one from the Crystallography Open Database"}, "ground_state": {"method": "r²SCAN+U", "program": "dft", "energy_above_hull_meV_per_atom": 6, "magnetic_order": "ferrimagnetic"}, "notes_on_the_results": {"notes": ["The conductivity would be 14% higher without four-phonon scattering, and unchanged in the relaxation-time approximation.", "Our own correction for the longest sound waves, which phono3py's mesh samples poorly, gives 14% of the conductivity.", "The grains' walls are taken to scatter every phonon. The conductivity in grains includes 0.69 W/(m K) of tunnelling, which was calculated again with the walls' scattering added to the modes' widths.", "Tunnelling isn't calculated again for the mean values without four-phonon scattering and with one isotope of each element, but is held at 0.69 W/(m K).", "By the fitted force constants, the lowest optical mode at Γ is 115 cm⁻¹, with 73% of its kinetic energy on O (32% on O1 and 18% on O3) and 19% on P; and the lowest mode of the waves that double the cell, at q = (1/2, 0, 1/2), is 74 cm⁻¹, with 61% of its kinetic energy on O (30% on O1 and 13% on O2), 23% on Fe (12% on Fe2 and 11% on Fe1) and 13% on P. A mode can be low because its atoms are heavy, so these shares needn't show which atom is held most loosely.", "A separate calculation of its harmonic spectrum, by frozen waves, found no imaginary mode at its own wavevectors.", "The remaining notes are on the crystal's structure and ground state.", "The crystal lies 6 meV per atom above another structure of this formula, one from the Materials Project in space group P2_1/c.", "Its opposed Fe moments are equal, as in an antiferromagnet, and it counts as ferrimagnetic only because no symmetry relates their sites."]}, "run_times": {"this_property": ["Drawing of randomly displaced supercells: 4 s on 4 vCPUs (AMD EPYC).", "r²SCAN+U single point, 52 runs (spin-polarised): from 13 s (120 atoms, 2 k-points) to 3.0 min (200 atoms, 4 k-points) on 16 vCPUs, summing to 38 min.", "PBEsol+U single point (40 atoms, 25 k-points, spin-polarised): 24 s on 4 vCPUs (Intel Xeon).", "PBEsol+U single point (40 atoms, 98 k-points, spin-polarised): 14 s on 16 vCPUs (AMD EPYC).", "PBEsol+U relaxation (40 atoms, 25 k-points, spin-polarised, 5 steps): 9 s on 16 vCPUs (AMD EPYC).", "PBEsol+U single point with band energies, 3 runs (40 atoms, 98 k-points, spin-polarised): from 21 s (bands at 15 k-points) to 27 s (bands at 47 k-points) on 16 vCPUs (AMD EPYC), summing to 71 s.", "PBEsol+U DFPT permittivity and Born charges with their ground state (40 atoms, 50 k-points, further k-points of its own for the field's response, spin-polarised): 2.3 min on 16 vCPUs (Intel Xeon).", "phono3py and FourPhonon, phonon Boltzmann transport with three-phonon scattering and randomly sampled four-phonon processes, after a fit of force constants to given forces (40 atoms, 225 three-phonon q-points): 18 min on 16 vCPUs (AMD EPYC).", "Together these used 16 vCPU-hours."]}}